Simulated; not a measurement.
{"material": "amorphous SiO₂/largely crystalline HfO₂ with an oxide layer of 75% V and 25% Sn", "family": "dipole layers between amorphous silica and largely crystalline hafnia", "design": {"dopant": "Sn", "codopant": "V", "share": 75}, "added_cations_1e14_per_cm2": {"Sn": 1.81, "V": 5.44}, "method": "Learned potentials made this structure. NEP89 quenched the two films, and PET-MAD relaxed them, and then, with every mass set to 25 u, melted the middle of the stack at 5000 K, held it at 3200 K for 4.5 ps, cooled it to 1400 K in 9 ps and then to 100 K, and relaxed it. r²SCAN at 500 eV (PAW, Γ point, dipole correction) then relaxed it for up to 12 steps, towards 0.12 eV/Å. Atoms tagged 0 stayed where the potentials put them, and those tagged 2 moved as one body. The undoped stacks' and crystalline oxides' values were calculated beforehand in the DFT code, with the same PAW files. A threshold shift is the vacuum step of a blank, which is the same stack with a layer of HfO₂, less this stack's.", "check_against_measurements": "This method missed its check: for six elements, differences between mean shifts were 0.32 V off, where 0.25 was allowed and predicting no change gives 0.44. That supports a large change's direction, and not its size. The other quantities are unchecked. No measured shift was compared for Sn. No measured shift was compared for V.", "limits": "There is no silicon channel, gate metal or fixed charge, and the layer was put at the interface by hand. The potentials have no explicit long-range electrostatics. PET-MAD's energies favour large dipoles more than r²SCAN's do, so it probably exaggerates differences between layers. The slab's free faces can set its gap. The melt's height is fixed by an assumed volume for each oxide, which the added thickness mostly repeats.", "note": "This is one small glass. Its step scatters from glass to glass by 0.6 to 1.2 V, depending on the layer, so only the mean of many is a prediction. A state's shares are as the DFT code divides it among the atoms, and another division would give other shares.", "zero_of_the_shifts": "The blank only adds HfO₂ to HfO₂, which should shift nothing, yet its vacuum step lies 0.26 ± 0.05 V from that of the stack with no layer, for an unknown cause. So the zero of these shifts is unsure by about that much, and those from the blank were mostly more negative than the measured ones. This layer's mean shift is negative from the blank and positive from the stack with no layer, so the calculation doesn't show which way it moves a threshold.", "threshold_shift_of_all_cells_V": {"mean": -0.144, "standard_error": 0.078, "cells": 119, "mean_from_the_stack_with_no_layer": 0.134}, "r2SCAN": {"vacuum_step_hafnia_less_silica_eV": -1.971, "slab_gap_eV": 2.331, "highest_filled_state_shares": {"O": 0.95, "Si": 0.0, "Hf": 0.05, "V": 0.0, "Sn": 0.0}, "lowest_empty_state_shares": {"O": 0.26, "Si": 0.0, "Hf": 0.02, "V": 0.72, "Sn": 0.0}, "threshold_shift_V": 0.291, "largest_force_left_eV_per_angstrom": 0.173, "dopants": {"Sn": {"effective_coordination_number": 4.95, "oxygen_bond_angstrom": 2.014, "share_of_its_oxygens_on_Si": 0.4, "share_of_its_oxygens_on_Hf": 0.5}, "V": {"effective_coordination_number": 3.84, "oxygen_bond_angstrom": 1.743, "share_of_its_oxygens_on_Si": 0.2, "share_of_its_oxygens_on_Hf": 0.76}}, "Si_O_Si_bridges": 41, "oxygens_on_one_Si": 14, "O_O_bonds": 0}, "structure_from_the_learned_potentials": {"cell_angstrom": [10.5, 10.5, 30.0], "elements": "O O Si O O Si O Si Si O O O Si O O O O O O O O O O Si O O O O O Si Si O Si Si O O O O Si O O O O Si Si O Si Si Si O O Si Si O Si O O O Si O O O Si O Si O O Si O O O Si O O Hf O O O Hf O Hf O O O O O O Hf O O Hf O O O O O Hf O Hf O Hf O Hf O Hf Hf O Hf Hf Hf O Hf O O Hf O O Hf O Hf O Hf O O O O O O O O Hf Hf O Hf O O O O Hf O Hf O O O O O O O V V V O V O Sn O O O O O V O O V O O O Sn O O O", "tags": "101110010000011110111100011001100101111000100010100000101101001000011010121221211211122112111121122211222212222121212122112212211112111222211212111111111111111111111111111", "positions_angstrom": [[6.626, 7.572, 11.435], [4.267, 9.809, 8.828], [2.177, 1.243, 11.663], [1.15, 7.3, 18.7], [2.606, 0.221, 12.862], [1.011, 0.326, 6.78], [6.202, 9.382, 6.907], [7.159, 0.202, 11.807], [4.406, 6.244, 7.249], [1.91, 1.123, 5.679], [3.037, 5.492, 7.64], [6.726, 3.792, 5.219], [10.164, 8.204, 6.668], [1.041, 6.434, 10.019], [8.068, 4.093, 20.257], [2.647, 2.68, 12.291], [8.684, 2.995, 11.653], [7.624, 4.59, 7.638], [2.425, 8.748, 10.285], [5.807, 9.958, 12.249], [0.619, 1.243, 11.244], [2.926, 0.865, 10.289], [8.337, 10.475, 7.898], [10.288, 6.881, 9.209], [7.386, 8.302, 8.946], [2.037, 4.085, 9.462], [8.162, 9.625, 11.06], [5.408, 3.419, 7.501], [9.9, 5.67, 8.203], [0.468, 8.68, 13.605], [5.644, 8.36, 12.49], [10.489, 1.35, 7.486], [3.357, 1.663, 6.206], [1.874, 5.21, 10.639], [8.288, 2.269, 6.566], [0.334, 2.71, 13.693], [3.094, 6.176, 11.146], [1.284, 8.844, 15.051], [7.839, 8.137, 10.48], [9.252, 4.658, 5.716], [2.946, 2.609, 7.487], [0.332, 9.541, 6.054], [4.072, 8.105, 12.346], [2.288, 4.052, 7.815], [7.985, 3.82, 6.247], [8.599, 2.178, 9.202], [7.688, 2.666, 10.448], [4.647, 9.438, 7.286], [2.782, 10.048, 9.376], [0.233, 6.815, 6.033], [1.908, 10.267, 8.005], [6.268, 4.406, 8.491], [8.918, 1.454, 7.804], [4.84, 5.424, 5.883], [1.558, 3.584, 13.11], [10.433, 8.205, 8.282], [1.42, 7.924, 12.53], [6.654, 3.848, 9.947], [7.622, 9.087, 7.561], [9.148, 7.186, 10.363], [4.16, 0.255, 6.433], [5.475, 5.844, 8.458], [4.239, 6.761, 16.419], [4.175, 7.852, 7.039], [10.364, 5.351, 6.671], [8.543, 8.26, 6.508], [1.026, 4.237, 6.814], [2.722, 7.74, 11.542], [9.725, 7.664, 14.004], [4.233, 2.712, 5.289], [6.734, 1.397, 10.813], [5.255, 3.833, 5.905], [8.056, 8.932, 15.905], [6.747, 0.75, 24.72], [6.83, 2.529, 20.634], [6.75, 4.249, 24.73], [1.496, 0.748, 24.721], [8.225, 0.723, 21.09], [2.791, 9.49, 24.352], [0.266, 4.23, 21.19], [7.375, 6.065, 20.523], [9.517, 2.498, 22.961], [5.632, 0.669, 21.082], [6.513, 3.352, 17.092], [0.106, 9.843, 19.154], [9.188, 7.75, 24.773], [6.795, 5.996, 22.768], [1.376, 5.904, 20.434], [5.739, 4.362, 21.178], [6.792, 9.5, 22.763], [9.604, 7.903, 19.082], [7.84, 1.675, 18.916], [0.024, 10.202, 13.417], [3.388, 6.324, 20.265], [6.796, 2.506, 22.767], [9.604, 5.96, 19.888], [6.986, 5.37, 17.216], [1.544, 5.994, 22.768], [2.794, 2.494, 24.354], [6.748, 7.751, 24.722], [6.995, 9.401, 20.661], [8.867, 4.415, 17.697], [8.043, 9.496, 24.347], [4.264, 9.492, 22.961], [0.13, 0.748, 23.247], [8.044, 2.496, 24.351], [3.311, 9.166, 19.863], [8.044, 5.997, 24.354], [2.792, 5.992, 24.356], [0.129, 7.747, 23.248], [3.937, 7.744, 24.779], [4.407, 0.595, 19.415], [3.942, 4.242, 24.78], [6.708, 0.822, 15.795], [5.378, 7.744, 23.251], [0.582, 7.812, 21.05], [4.266, 5.994, 22.968], [5.998, 9.339, 15.55], [1.496, 7.744, 24.724], [0.133, 4.247, 23.251], [2.649, 3.936, 20.498], [1.48, 9.635, 20.575], [9.188, 0.744, 24.772], [9.515, 9.498, 22.955], [5.775, 7.643, 20.944], [3.936, 0.739, 24.774], [1.546, 2.504, 22.767], [5.268, 5.586, 16.119], [7.77, 6.845, 18.505], [0.306, 0.73, 21.202], [4.555, 7.737, 19.222], [5.383, 4.246, 23.255], [0.836, 4.64, 18.732], [1.266, 2.499, 20.666], [3.217, 3.835, 17.252], [4.269, 2.496, 22.967], [1.542, 9.495, 22.765], [9.192, 4.245, 24.774], [5.378, 0.744, 23.249], [8.331, 7.867, 20.852], [2.425, 0.004, 14.765], [1.499, 4.246, 24.729], [10.216, 7.662, 16.885], [9.516, 5.997, 22.965], [8.303, 9.674, 19.059], [2.581, 1.054, 20.075], [1.139, 4.68, 11.988], [4.68, 1.091, 17.482], [3.044, 3.201, 15.748], [9.742, 4.241, 19.091], [1.772, 7.747, 16.954], [6.098, 8.11, 14.032], [5.707, 1.994, 16.443], [2.898, 7.079, 15.568], [4.313, 4.478, 19.715], [7.97, 0.729, 13.098], [5.711, 5.7, 18.932], [5.224, 8.027, 16.91], [2.329, 9.203, 17.271], [3.35, 6.733, 17.815], [9.013, 7.618, 15.593], [5.109, 2.597, 19.521], [2.305, 4.19, 14.474], [9.085, 0.733, 19.59], [8.057, 6.228, 15.724], [4.645, 2.658, 15.201], [5.68, 9.488, 19.108], [9.72, 1.498, 12.604], [2.156, 1.732, 15.787], [4.239, 10.046, 15.126], [10.176, 2.355, 19.341]]}, "structure_after_r2SCAN": {"cell_angstrom": [10.5, 10.5, 30.0], "elements": "O O Si O O Si O Si Si O O O Si O O O O O O O O O O Si O O O O O Si Si O Si Si O O O O Si O O O O Si Si O Si Si Si O O Si Si O Si O O O Si O O O Si O Si O O Si O O O Si O O Hf O O O Hf O Hf O O O O O O Hf O O Hf O O O O O Hf O Hf O Hf O Hf O Hf Hf O Hf Hf Hf O Hf O O Hf O O Hf O Hf O Hf O O O O O O O O Hf Hf O Hf O O O O Hf O Hf O O O O O O O V V V O V O Sn O O O O O V O O V O O O Sn O O O", "tags": "101110010000011110111100011001100101111000100010100000101101001000011010121221211211122112111121122211222212222121212122112212211112111222211212111111111111111111111111111", "positions_angstrom": [[6.683, 7.56, 11.405], [4.267, 9.809, 8.828], [2.367, 1.387, 11.562], [1.3, 6.862, 18.254], [2.854, 0.424, 12.761], [1.011, 0.326, 6.78], [6.202, 9.382, 6.907], [7.401, 0.158, 11.932], [4.406, 6.244, 7.249], [1.91, 1.123, 5.679], [3.037, 5.492, 7.64], [6.726, 3.792, 5.219], [10.164, 8.204, 6.668], [1.061, 6.471, 10.014], [8.265, 3.635, 19.807], [2.811, 2.847, 12.144], [8.758, 3.072, 11.613], [7.624, 4.59, 7.638], [2.322, 8.871, 10.244], [6.188, 9.863, 12.655], [0.787, 1.342, 11.186], [3.04, 0.987, 10.168], [8.337, 10.475, 7.898], [10.288, 6.881, 9.209], [7.386, 8.302, 8.946], [2.064, 4.116, 9.476], [8.269, 9.586, 11.056], [5.408, 3.419, 7.501], [9.9, 5.67, 8.203], [0.59, 8.637, 13.555], [5.704, 8.295, 12.472], [10.489, 1.35, 7.486], [3.357, 1.663, 6.206], [1.968, 5.294, 10.606], [8.288, 2.269, 6.566], [0.534, 2.838, 13.657], [3.207, 6.291, 11.0], [1.382, 8.675, 15.019], [7.883, 8.123, 10.457], [9.252, 4.658, 5.716], [2.946, 2.609, 7.487], [0.332, 9.541, 6.054], [4.174, 8.366, 12.033], [2.288, 4.052, 7.815], [7.985, 3.82, 6.247], [8.599, 2.178, 9.202], [7.71, 2.655, 10.463], [4.647, 9.438, 7.286], [2.795, 10.124, 9.343], [0.233, 6.815, 6.033], [1.908, 10.267, 8.005], [6.268, 4.406, 8.491], [8.918, 1.454, 7.804], [4.84, 5.424, 5.883], [1.784, 3.695, 13.082], [10.433, 8.205, 8.282], [1.565, 7.926, 12.487], [6.637, 3.79, 9.942], [7.622, 9.087, 7.561], [9.157, 7.141, 10.361], [4.16, 0.255, 6.433], [5.475, 5.844, 8.458], [4.394, 6.48, 15.978], [4.175, 7.852, 7.039], [10.364, 5.351, 6.671], [8.543, 8.26, 6.508], [1.026, 4.237, 6.814], [2.794, 7.838, 11.41], [9.724, 7.771, 13.743], [4.233, 2.712, 5.289], [6.853, 1.357, 10.992], [5.255, 3.833, 5.905], [7.96, 8.688, 15.701], [6.974, 0.288, 24.292], [7.033, 2.086, 20.196], [6.977, 3.787, 24.302], [1.723, 0.286, 24.292], [8.45, 0.31, 20.673], [3.018, 9.028, 23.923], [0.462, 3.765, 20.76], [7.542, 5.6, 20.103], [9.744, 2.036, 22.533], [5.847, 0.216, 20.671], [6.743, 3.02, 16.714], [0.293, 9.408, 18.74], [9.415, 7.288, 24.344], [7.022, 5.534, 22.34], [1.577, 5.439, 20.016], [5.926, 3.886, 20.728], [7.019, 9.038, 22.335], [9.793, 7.47, 18.686], [8.002, 1.194, 18.465], [0.44, 10.254, 13.479], [3.563, 5.841, 19.795], [7.023, 2.044, 22.338], [9.821, 5.498, 19.443], [7.163, 5.046, 16.782], [1.771, 5.532, 22.34], [3.021, 2.032, 23.926], [6.975, 7.289, 24.294], [7.209, 8.922, 20.255], [9.076, 4.057, 17.258], [8.27, 9.034, 23.919], [4.491, 9.03, 22.533], [0.357, 0.286, 22.819], [8.271, 2.034, 23.923], [3.564, 8.707, 19.606], [8.271, 5.535, 23.925], [3.019, 5.53, 23.928], [0.356, 7.285, 22.819], [4.164, 7.282, 24.35], [4.623, 0.11, 19.027], [4.169, 3.78, 24.352], [6.854, 0.647, 15.197], [5.605, 7.282, 22.822], [0.792, 7.359, 20.623], [4.493, 5.532, 22.54], [5.902, 9.197, 15.348], [1.722, 7.282, 24.295], [0.36, 3.785, 22.823], [2.88, 3.481, 20.175], [1.687, 9.19, 20.144], [9.415, 0.282, 24.344], [9.742, 9.036, 22.527], [5.973, 7.169, 20.544], [4.163, 0.277, 24.346], [1.773, 2.042, 22.339], [5.407, 5.274, 15.729], [7.948, 6.429, 18.114], [0.541, 0.283, 20.786], [4.728, 7.279, 18.812], [5.61, 3.784, 22.826], [1.072, 4.142, 18.317], [1.478, 2.05, 20.211], [3.636, 3.526, 17.251], [4.495, 2.034, 22.539], [1.769, 9.033, 22.336], [9.418, 3.783, 24.346], [5.604, 0.282, 22.82], [8.525, 7.385, 20.463], [2.363, -0.011, 14.571], [1.726, 3.784, 24.301], [10.218, 7.403, 16.534], [9.743, 5.535, 22.536], [8.487, 9.209, 18.663], [2.747, 0.598, 19.518], [1.326, 4.848, 12.047], [5.138, 0.443, 17.065], [3.261, 3.024, 15.698], [9.94, 3.814, 18.648], [1.974, 7.506, 16.613], [5.87, 7.755, 13.985], [5.933, 1.665, 16.105], [3.082, 6.927, 15.143], [4.484, 3.991, 19.218], [8.373, 0.7, 13.097], [5.902, 5.272, 18.528], [5.327, 7.711, 16.635], [2.608, 8.867, 17.139], [3.476, 6.346, 17.354], [8.989, 7.453, 15.309], [5.32, 2.104, 19.07], [2.578, 4.117, 14.487], [9.268, 0.288, 19.157], [8.156, 5.978, 15.287], [4.706, 2.359, 15.003], [5.89, 9.016, 18.74], [9.926, 1.69, 12.519], [2.267, 1.645, 15.775], [4.126, 9.815, 14.888], [10.353, 1.896, 18.917]]}, "run_times": ["melt and quench of 2 cells with the learned potential PET-MAD, 64 runs (171 atoms): 2,137 to 6,844 s each on 4 vCPUs (AMD EPYC, Intel Xeon).", "r²SCAN relaxation, 128 runs (171 atoms): 112 to 1,856 s each on 16 vCPUs (AMD EPYC, Intel Xeon).", "HSE06 single point, 4 runs (171 atoms): 634 to 1,281 s each on 16 vCPUs (AMD EPYC, Intel Xeon)."]}